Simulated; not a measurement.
{"formula": "MgAu6In", "space_group": "I4/mmm", "property": "optical response and colour of a metal", "method": {"name": "r²SCAN", "program": "dft", "known_error": "In our tests on 21 metals, its reflectance near 633 nm missed the measured one by 4 percentage points in the median, but by 19 to 28 in copper, TiN and AuAl₂, and in an earlier test by 38 in VN."}, "notes": ["The spectrum is that of independent particles, without local fields or spin–orbit coupling. The free electrons' damping isn't calculated, but taken as 0.1 eV. The transitions between bands are smeared by 0.1 eV, and their lifetimes, which would smooth peaks and dips, are left out.", "A reflectance is a flat surface's at normal incidence, and the colour is that of its mirror reflection in daylight. They and ε are means over polarisations. The film is free-standing and has that mean ε, and the sunlight is AM1.5G. The sphere is far smaller than the wavelength, and a value for a range is a mean over photon energy.", "r²SCAN puts the filled d bands of Au too high, so any transitions from them begin too low, in a true metal by some tenths of an eV.", "The lowest plasmon is taken as the first energy at which ε₁ rises through zero with an ε₂ under 2, or under 5 if that zero is sharp."], "structure": {"cell": {"a": 5.033, "c": 11.474}, "sites": [["Mg", "2a", 0, 0, 0], ["Au", "4e", 0, 0, 0.2451], ["Au", "8g", 0, 0.5, 0.1244], ["In", "2b", 0, 0, 0.5]], "relaxed_in": "r²SCAN", "starting_structure": "a calculated one from the Alexandria database"}, "values": {"unscreened_plasma_energy_of_free_electrons_eV": 7.72, "least_unscreened_plasma_energy_over_polarisations_eV": 7.14, "polarisation_of_plasmon_and_onset": "across c", "lowest_plasmon_eV": null, "interband_onset_eV": null, "reflectance_percent": {"450 nm": 52, "550 nm": 73, "633 nm": 76, "650 nm": 77}, "permittivity_at_633_nm": {"ε1": -14, "ε2": 10}, "interband_ε2": {"0.5 eV": 54, "0.75 eV": 41, "1 eV": 29, "1.25 eV": 18, "1.5 eV": 11, "2 eV": 9.6, "3 eV": 8.0, "5 eV": 4.4}, "plasmonic_quality_−ε1/ε2_at_633_nm": 1.4, "colour_CIELAB": {"L*": 88, "a*": -3, "b*": 16, "C*": 16}, "sunlight_absorbed_by_an_opaque_piece_percent": 22, "daylight_through_a_10_nm_film_percent": 37, "width_of_hyperbolic_range_eV": 0.0, "absorption_of_a_small_sphere_in_water_um2_per_um3": {"400 to 700 nm": 25, "700 to 1350 nm": 2.1}, "mean_interband_ε2_from_800_to_2500_nm": 30}, "ground_state": {"method": "r²SCAN", "program": "dft", "energy_above_hull_meV_per_atom": 38, "magnetic_order": "none"}, "notes_on_the_results": {"notes": ["The free electrons' plasma energy is 7.72 eV (8.0 across c and 7.1 along c). The plasmon is given for light polarised across c, where the crystal conducts best. That polarisation's ε₁ first rises through zero at 6.05 eV, but with an ε₂ of 4.1 that is too damped to count as a plasmon. With such a loss a zero counts only if its width is under a fifth of its energy, and this one's width is more than that energy. That polarisation has no plasmon up to 22 eV.", "Up to 8 eV, the mean ε₂ of the transitions between bands has a local peak of 9.0 at 3.2 eV. For light polarised across c, the ε₂ of the transitions between bands is already over 1 at 0.3 eV, the lowest energy that is looked at, so no onset is given.", "At 633 nm, depending on the polarisation, it reflects 74% across c and 79% along c, a contrast of 4 points by the unrounded values.", "The absorption of a small sphere of it in water has no strong, clear peak between 0.5 and 5 eV, but rises to 96 μm² per μm³ by 5 eV. The sphere's plasmon needs ε₁ near −3.5 and a small ε₂.", "From 6.20 eV to 7.10 eV, ε₁ is negative for one polarisation and positive for another, and that is the widest of several such stretches. But to count as hyperbolic it has to be larger in size than ε₂ in both, and no such range is 0.05 eV wide. Within that stretch it comes nearest at 6.60 eV, where ε is −0.34 + 4.0i across c and 0.47 + 4.9i along c.", "The remaining notes are on the crystal's structure and ground state.", "The crystal's relaxation began in space group Fmmm with 8 atoms in the primitive cell, and ended within 0.03 Å of the higher symmetry of space group I4/mmm.", "Another structure of this formula, one from Alexandria in space group Amm2, lies 19 meV per atom below the crystal."]}, "run_times": {"this_property": ["r²SCAN single point with independent-particle optics (8 atoms, 400 k-points, 200-point k-mesh for the optics, 114 bands, k·p interpolation between the k-points): 60 s on 4 vCPUs (AMD EPYC)."]}}